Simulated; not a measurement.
{"formula": "EuZn2P2", "space_group": "P-3m1", "property": "sound speeds, the Debye temperature, and rough estimates of the thermal conductivity", "method": {"name": "Christoffel's equation for sound, starting from the crystal as relaxed in revPBE", "program": "dft", "run_in": "revPBE", "by_quantity": ["Debye temperature, longitudinal speed of sound, transverse speed of sound: revPBE, from the elastic constants"], "in_general": "The elastic constants, from strained cells in the ground state's own method, give the speeds and the Debye temperature. Cahill's model gives the conductivity of a glass, and Slack's formula a rough one for the crystal, with no scattering calculated and the anharmonicity guessed from Poisson's ratio. In our test on 51 measured crystals, with r²SCAN's elastic constants, Slack's was typically off by a factor of 2.6, either way. The ground state's own program gives the stresses. Our own scripts fit the elastic constants to them, and apply the published formulas."}, "values": {"longitudinal_sound_speed_of_a_polycrystal_in_km/s": 4.52, "shear_sound_speed_of_a_polycrystal_in_km/s": 2.69, "Debye_mean_of_the_sound_speeds_in_km/s": 2.96, "highest_sound_speed_in_any_direction_in_km/s": 4.79, "lowest_sound_speed_in_any_direction_in_km/s": 2.46, "acoustic_impedance_of_a_polycrystal_in_MRayl": 25.4, "Debye_temperature_from_the_elastic_constants_in_K": 323, "least_lattice_thermal_conductivity_at_300_K_by_Cahill's_model_in_W/(m_K)": 0.69, "lattice_thermal_conductivity_at_300_K_by_Slack's_formula_in_W/(m_K)": null}, "structure": {"cell": {"a": 4.121, "c": 6.938}, "sites": [["Eu", "1a", 0, 0, 0], ["Zn", "2d", "1/3", "2/3", 0.3654], ["P", "2d", "1/3", "2/3", 0.7327]], "relaxed_in": "revPBE", "starting_structure": "a calculated one from the Materials Project"}, "notes_on_the_results": {"notes": ["Sound, from the elastic constants by the DFT code's revPBE: in a polycrystal 4.52 km/s lengthwise and 2.69 in shear, from a bulk modulus of 60.7 GPa, a shear modulus of 40.5 GPa and a density of 5.61 g/cm³. Its acoustic impedance is 25.4 MRayl.", "The three waves' speeds in km/s are 4.70, 3.00 and 2.46 along a; 4.28, 2.59 and 2.59 along c. Over all directions they range from 2.46 to 4.79.", "Debye temperature: 323 K, from a mean speed of 2.96 km/s, which is over the single crystal's directions and weights the slowest waves most.", "Cahill's model gives 0.69 W/(m K) at 300 K for the conductivity that its lattice would have as a glass, which is roughly the least that it could have.", "In revPBE it is a metal, whose electrons carry and scatter heat, so Slack's estimate is left out."]}, "run_times": {"this_calculation": ["revPBE relaxation in a fixed cell for the elastic constants, 5 runs (5 atoms, 2,890 k-points, spin-polarised): from 46 s (3 steps) to 2.7 min (5 steps) on 16 vCPUs, summing to 9.4 min."]}}